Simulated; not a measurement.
{"formula": "Ba3SrBi6Se13", "space_group": "P2_1/m", "property": "relaxed structure and formation energy", "method": {"name": "r²SCAN+rVV10", "program": "dft"}, "notes": ["A learned potential took the relaxation's first steps, and DFT finished it. No distortion of lower symmetry was looked for, except any that an order of spins or orbitals brings, so the crystal may be unstable against one.", "The values with spin–orbit coupling rest on a further run, with no atom moved. All the others leave it out. In our tests on four compounds of Pb, formation energies lay 0.12 eV per atom below measured enthalpies on average without the coupling, and 0.03 below with it.", "The hull is built from a list of measured and predicted phases of these elements, in the same method. Most of those were relaxed by a learned potential and then loosely by DFT, which in a few left the potential's cell as it was.", "Without spin–orbit coupling, which lowers free atoms of Tl, Pb, Bi and Po, the cohesive energy is too high.", "A label such as Ba1 counts that element's sites, in the structure's order.", "Our list of phases has no other structure of this formula, so none was compared.", "Its band edges weren't searched for again with spin–orbit coupling, so its gap with that may be too wide. Its two gaps alone don't show whether spin–orbit coupling has inverted the bands.", "Without spin–orbit coupling, the gap in r²SCAN+rVV10 of a compound of Pb, Bi or Po can be far wider than the real one, as it is in PbTe and Bi₂Te₃.", "With spin–orbit coupling a gap in r²SCAN+rVV10 is usually too narrow, unless the bands are inverted, so it needn't be nearer the real one than the gap without."], "structure": {"cell": {"a": 17.352, "b": 4.278, "c": 18.722, "beta": 90.74}, "sites": [["Ba", "2e", 0.0178, 0.25, 0.3445], ["Ba", "2e", 0.232, 0.25, 0.1776], ["Ba", "2e", 0.7531, 0.25, 0.2659], ["Sr", "2e", 0.4871, 0.25, 0.2471], ["Bi", "2e", 0.1731, 0.25, 0.5248], ["Bi", "2e", 0.3964, 0.25, 0.9804], ["Bi", "2e", 0.4184, 0.25, 0.5771], ["Bi", "2e", 0.6716, 0.25, 0.6181], ["Bi", "2e", 0.8109, 0.25, 0.0436], ["Bi", "2e", 0.9906, 0.25, 0.8836], ["Se", "2e", 0.1049, 0.25, 0.0346], ["Se", "2e", 0.1251, 0.25, 0.6641], ["Se", "2e", 0.2235, 0.25, 0.364], ["Se", "2e", 0.2664, 0.25, 0.8768], ["Se", "2e", 0.3908, 0.25, 0.7208], ["Se", "2e", 0.4607, 0.25, 0.4109], ["Se", "2e", 0.5207, 0.25, 0.0884], ["Se", "2e", 0.6388, 0.25, 0.7603], ["Se", "2e", 0.6898, 0.25, 0.9416], ["Se", "2e", 0.696, 0.25, 0.4451], ["Se", "2e", 0.8967, 0.25, 0.7667], ["Se", "2e", 0.921, 0.25, 0.1721], ["Se", "2e", 0.9259, 0.25, 0.5136]], "relaxed_in": "r²SCAN+rVV10", "before_relaxation": {"source": "a guess, made by putting other elements into another crystal's structure, and relaxing or resizing it with learned potentials", "space_group": "P2_1/m", "cell": {"a": 17.48, "b": 4.317, "c": 18.813, "beta": 90.62}, "sites": [["Ba", "2e", 0.0171, 0.25, 0.3445], ["Ba", "2e", 0.2321, 0.25, 0.1794], ["Ba", "2e", 0.7533, 0.25, 0.2653], ["Sr", "2e", 0.4882, 0.25, 0.2474], ["Bi", "2e", 0.1736, 0.25, 0.5247], ["Bi", "2e", 0.3965, 0.25, 0.9812], ["Bi", "2e", 0.4182, 0.25, 0.5763], ["Bi", "2e", 0.67, 0.25, 0.6182], ["Bi", "2e", 0.8098, 0.25, 0.0427], ["Bi", "2e", 0.99, 0.25, 0.8841], ["Se", "2e", 0.1061, 0.25, 0.0339], ["Se", "2e", 0.1263, 0.25, 0.6638], ["Se", "2e", 0.2256, 0.25, 0.3635], ["Se", "2e", 0.2682, 0.25, 0.8775], ["Se", "2e", 0.3905, 0.25, 0.7199], ["Se", "2e", 0.461, 0.25, 0.4115], ["Se", "2e", 0.5226, 0.25, 0.0881], ["Se", "2e", 0.637, 0.25, 0.7599], ["Se", "2e", 0.6905, 0.25, 0.9407], ["Se", "2e", 0.6954, 0.25, 0.4453], ["Se", "2e", 0.8972, 0.25, 0.767], ["Se", "2e", 0.9221, 0.25, 0.1713], ["Se", "2e", 0.9245, 0.25, 0.5126]]}}, "values": {"formation_energy_eV_per_atom": -1.164, "energy_above_hull_meV_per_atom": 0, "cohesive_energy_eV_per_atom": 3.73, "band_gap_eV": 0.71, "gap_is_direct": true, "least_direct_gap_eV": 0.71, "density_g_per_cm3": 6.64, "volume_Å3_per_atom": 30.21, "magnetic_order": "none", "formation_energy_with_spin_orbit_eV_per_atom": -1.095, "band_gap_with_spin_orbit_eV": 0.36, "least_direct_gap_with_spin_orbit_eV": 0.36, "dimensions_of_bonding": 3, "is_polar": false, "nearest_neighbours_Å": {"Bi–Se": 2.71, "Sr–Se": 3.04, "Ba–Se": 3.27}, "neighbours": {"Ba1": "9 Se at 3.28 to 3.62 Å", "Ba2 and Ba3": "8 Se at 3.27 to 3.51 Å", "Sr": "6 Se at 3.04 to 3.11 Å [SrSe₆ octahedron, angles 85 to 96°]", "Bi1 and Bi3": "6 Se at 2.74 to 3.21 Å", "Bi2 and Bi5": "6 Se at 2.82 to 3.05 Å [BiSe₆ octahedron, angles 83 to 95°]", "Bi4": "6 Se (3 at 2.73 to 2.83 and 3 at 3.18 to 3.27 Å)", "Bi6": "6 Se at 2.71 to 3.43 Å", "Se1": "5 Bi (2 at 2.98, 2 at 3.12 and 1 at 3.43 Å) and 1 Ba at 3.45 Å", "Se2 and Se11": "1 Bi at 2.71 to 2.75 Å and 4 Ba at 3.27 to 3.35 Å", "Se3, Se4 and Se9": "3 Bi at 2.82 to 3.15 Å and 2 Ba at 3.39 to 3.58 Å", "Se5 and Se8": "1 Bi at 2.73 to 2.74 Å, 2 Sr at 3.06 to 3.07 Å and 2 Ba at 3.30 Å", "Se6": "5 Bi (2 at 3.00, 2 at 3.18 and 1 at 3.21 Å) and 1 Sr at 3.11 Å", "Se7": "3 Bi (2 at 2.89 and 1 at 2.94 Å) and 1 Sr at 3.04 Å", "Se10": "5 Bi (2 at 2.94, 2 at 3.17 and 1 at 3.27 Å) and 1 Ba at 3.51 Å", "Se12": "3 Bi (2 at 2.84 and 1 at 3.05 Å) and 2 Ba at 3.42 and 3.62 Å", "Se13": "2 Bi at 2.83 Å (98° apart) and 3 Ba (2 at 3.54 and 1 at 3.56 Å)"}, "lowest_mixture_of_other_formulas": [{"formula": "BaBi2Se4", "space_group": "P-6", "share_of_atoms": 0.913, "formation_energy_eV_per_atom": -1.04, "structure_is_by_analogy": true}, {"formula": "SrSe", "space_group": "Fm-3m", "share_of_atoms": 0.087, "formation_energy_eV_per_atom": -2.388, "structure_is_from": "the Materials Project"}], "energy_above_that_mixture_meV_per_atom": -7}, "notes_on_the_results": {"notes": ["Through its 9 Se, Ba1 shares faces with 4 Ba and 1 Bi, edges with 2 Ba and 4 Bi, and corners with 4 Ba and 5 Bi. Through its 8 Se, Ba2 shares faces with 3 Ba, edges with 1 Sr and 7 Bi, and corners with 2 Ba, 2 Sr and 4 Bi. Through its 8 Se, Ba3 shares faces with 3 Ba and 1 Bi, edges with 1 Sr and 4 Bi, and corners with 2 Ba, 2 Sr and 7 Bi. Through its 6 Se, Sr shares edges with 2 Ba, 2 Sr and 4 Bi, and corners with 4 Ba and 4 Bi. Through its 6 Se, each Bi shares a face with 0 to 1 Ba, edges with 1 to 4 Ba, 0 to 2 Sr and 5 to 8 Bi, and corners with 0 to 4 Ba, 0 to 3 Sr and 0 to 4 Bi (Bi–Se–Bi 174 to 177°).", "The formation energy is relative to bcc Ba, fcc Sr (ferromagnetic in r²SCAN+rVV10, unlike the real metal; the moments lower that metal by about 8 meV per Sr atom), rhombohedral Bi and trigonal Se.", "The relaxed crystal is itself among the listed phases, one built by analogy with a form of Ba₃PbBi₆Se₁₃.", "No moments survive from a start with parallel spins.", "The band gap is direct, at the zone-boundary point k = (0.5, 0, −0.5). The valence bands are as high at the zone-boundary point k = (0.5, 0, 0), to within 0.01 eV. Here k is in the reciprocal axes of the conventional cell."], "on_the_method": {"known_error": "On compounds with a large volume per atom in our tests, it missed measured formation enthalpies by 0.06 eV per atom and volumes by 1.7% on average. Its competing phases and elements may have used any of our builds. Put on one zero, their energies agreed within 0.13 meV per atom in nine of ten, but about one magnetic run in fifty ended in another state."}}, "run_times": {"relaxation_and_ground_state": ["The learned potential PET-MAD, first guess at the structure, which DFT may not use (46 atoms): 15 s on 4 vCPUs (AMD EPYC).", "r²SCAN+rVV10 single point, 3 runs (46 atoms): from 22 s (8 k-points) to 35 s (8 k-points, spin-polarised) on 16 vCPUs, summing to 85 s.", "r²SCAN+rVV10 relaxation (46 atoms, 8 k-points, 6 steps): 30 s on 16 vCPUs (Intel Xeon).", "r²SCAN+rVV10 single point with band energies, 3 runs (46 atoms, 16 k-points): from 36 s (bands at 11 k-points) to 1.9 min (bands at 22 k-points) on 16 vCPUs (Intel Xeon), summing to 3.9 min.", "r²SCAN+rVV10+SOC single point with band energies (46 atoms, 8 k-points, bands at 12 k-points): 2.0 min on 16 vCPUs (Intel Xeon).", "Together these used 2.1 vCPU-hours."]}}